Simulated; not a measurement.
{"formula": "Bi2TeSe2", "space_group": "R-3m", "property": "Seebeck coefficient against doping and temperature", "of": {"carriers": "electrons"}, "method": {"name": "Boltzmann equation at a constant relaxation time, on HSE06's bands with spin–orbit coupling, as our own script fitted them to its levels and r²SCAN's", "program": "The DFT code and BoltzTraP2 26.3.1", "known_error": "In our tests on five undoped semimetals at 300 K, it had the wrong sign in two, and missed the measured coefficients by 8 to 79 μV/K, while it gave another, Fe₂VAl, a false gap of about 1 eV. In later tests with the DFT code on ScAs and WSi₂, whose bands overlap by over 1 eV, it had the right signs, and missed their small coefficients by up to 7 μV/K. In our tests on 16 doped crystals with gaps under 1 eV in r²SCAN, it missed 66 measured coefficients by 20 μV/K in the median, and nine in ten by under 70. Our checks add no k-points between the lines that a note describes, so a value can occasionally be off by several times what they show, above all where many bands cross near an edge, as in a supercell."}, "notes": ["The undoped values hang on the gap, and the coefficient above all on the assumption that electrons and holes have the same relaxation time. At 300 K they hold only for a perfect crystal, since a real one's defects can outnumber so few carriers.", "Each mass is that of one parabolic band with as many electrons and the same conductivity or Seebeck coefficient. Those are of the electrons alone, and count the undoped crystal's own among them.", "While one sign of carrier conducts, the coefficient depends on how the relaxation time changes with energy, and not on its length. The second set of values has scattering in proportion to the density of states, which in doped crystals missed measurements by more, nearly always falling short, and sometimes had the wrong sign.", "Doping only moves the Fermi level in the static crystal's bands, which is crude at 10²¹ per cm³. Phonon drag and polarons are left out, and whether the crystal can be so doped or so heated isn't calculated.", "The remaining notes are on the crystal's structure and ground state.", "The ground state's two gaps alone don't show whether spin–orbit coupling has inverted the bands.", "Without spin–orbit coupling, the gap in r²SCAN+rVV10 of a compound of Pb, Bi or Po can be far wider than the real one, as it is in PbTe and Bi₂Te₃.", "With spin–orbit coupling a gap in r²SCAN+rVV10 is usually too narrow, unless the bands are inverted, so it needn't be nearer the real one than the gap without."], "caution": "Some of these results are doubtful; see the notes after them.", "values": {"net_doping_per_cm3": [1e+18, 1e+19, 1e+20, 1e+21], "seebeck_coefficient_microvolt_per_K": {"300 K": [-217, -86, -37, null], "600 K": [-125, -154, -76, null], "900 K": [-58, -110, -113, null]}, "seebeck_coefficient_with_scattering_by_density_of_states_microvolt_per_K": {"300 K": [-151, -24, 11, null], "600 K": [-153, -71, 13, null], "900 K": [-107, -86, -3, null]}, "seebeck_coefficient_by_axis_microvolt_per_K": {"a": {"300 K": [-217, -86, -37, null], "600 K": [-139, -156, -75, null], "900 K": [-79, -123, -110, null]}, "c": {"300 K": [-213, -79, -19, null], "600 K": [105, -106, -120, null], "900 K": [225, 112, -179, null]}}, "conductivity_over_relaxation_time_1e18_per_ohm_m_s": {"300 K": [0.32, 2.3, 11, null], "600 K": [0.75, 2.0, 10, null], "900 K": [2.2, 2.7, 9.3, null]}, "conductivity_over_relaxation_time_by_axis_1e18_per_ohm_m_s": {"a": {"300 K": [0.45, 3.3, 16, null], "600 K": [1.1, 2.9, 15, null], "900 K": [3.1, 3.8, 13, null]}, "c": {"300 K": [0.04, 0.29, 0.56, null], "600 K": [0.13, 0.23, 0.83, null], "900 K": [0.47, 0.44, 1.1, null]}}, "undoped_seebeck_coefficient_microvolt_per_K": {"300 K": -199, "600 K": -92, "900 K": -50}, "undoped_seebeck_coefficient_with_scattering_by_density_of_states_microvolt_per_K": {"300 K": -334, "600 K": -165, "900 K": -110}, "undoped_seebeck_coefficient_by_axis_microvolt_per_K": {"a": {"300 K": -212, "600 K": -110, "900 K": -73}, "c": {"300 K": 33, "600 K": 171, "900 K": 237}}, "undoped_conductivity_over_relaxation_time_1e18_per_ohm_m_s": {"300 K": 0.035, "600 K": 0.68, "900 K": 2.2}, "undoped_conductivity_over_relaxation_time_by_axis_1e18_per_ohm_m_s": {"a": {"300 K": 0.049, "600 K": 0.95, "900 K": 3.1}, "c": {"300 K": 0.0058, "600 K": 0.13, "900 K": 0.48}}, "undoped_carriers_of_each_sign_per_cm3": {"300 K": 8.5e+16, "600 K": 2.4e+18, "900 K": 1.1e+19}, "fermi_level_above_the_conduction_band_bottom_eV": {"300 K": [0.01, 0.12, 0.32, null], "600 K": [0.0, 0.08, 0.3, null], "900 K": [0.03, 0.07, 0.27, null]}, "conductivity_mass_in_electron_masses": {"300 K": [0.09, 0.12, 0.26, null], "600 K": [0.13, 0.15, 0.28, null], "900 K": [0.19, 0.2, 0.31, null]}, "seebeck_mass_in_electron_masses": {"300 K": [0.11, 0.14, 0.27, null], "600 K": [0.15, 0.17, 0.28, null], "900 K": [0.21, 0.21, 0.31, null]}, "highest_power_factor_over_relaxation_time_1e10_W_per_m_K2_s": {"300 K": 1.8, "600 K": 6.0, "900 K": 13}, "doping_at_that_power_factor_per_cm3": {"300 K": 4e+18, "600 K": 2e+20, "900 K": 4e+20}, "seebeck_coefficient_at_that_power_factor_microvolt_per_K": {"300 K": -128, "600 K": -61, "900 K": -75}, "with_a_coefficient_of_at_least_100_microvolt_per_K": {"highest_power_factor_over_relaxation_time_1e10_W_per_m_K2_s": {"600 K": 5.8, "900 K": 12}, "doping_at_that_power_factor_per_cm3": {"600 K": 4e+19, "900 K": 2e+20}, "seebeck_coefficient_at_that_power_factor_microvolt_per_K": {"600 K": -101, "900 K": -100}}, "gap_of_these_bands_eV": 0.19}, "structure": {"cell": {"a": 4.236, "c": 29.873}, "sites": [["Bi", "6c", 0, 0, 0.4043], ["Te", "3a", 0, 0, 0], ["Se", "6c", 0, 0, 0.2122]], "relaxed_in": "r²SCAN+rVV10", "starting_structure": "a calculated one from the Materials Project"}, "ground_state": {"method": "r²SCAN+rVV10", "program": "dft", "energy_above_hull_meV_per_atom": 41, "magnetic_order": "none"}, "notes_on_the_results": {"notes": ["The bands are r²SCAN's, corrected by a fit to HSE06's own levels at 38 k-points. Near the edges the fit misses a point that is left out of it by about 3 meV, on average.", "The bands have a gap of 0.19 eV, against a gap of 0.08 eV in r²SCAN with spin–orbit coupling.", "Within 0.3 eV of their bottom, the conduction bands have minima at Γ (one valley).", "The sums count the calculated bands' states within 1.2 eV of the band edges, with BoltzTraP2's limit on the Fermi function's argument (fd._FD_XMAX) set to 60. For the second set, our script finds the mean squared velocity at each energy in bins of 0.005 meV, on up to eight randomly shifted k-meshes.", "BoltzTraP2 interpolated the bands from 1,433 k-points that symmetry leaves distinct, and misses further points near the edges by about 1 meV. The crystal's lattice planes lie up to 10.0 Å apart, so each k-point near a band edge was put on a line of 16 across the zone, at right angles to those planes. As a check, the sums were repeated with lines of half as many, and with a Fourier series that is smoother from one line to the next, and on a coarser mesh of the interpolated bands, each time with other random shifts. That changes the given tables of Seebeck coefficients and conductivities by 2% or less, with a coefficient's size taken as at least 86 μV/K and at most 500.", "The undoped crystal's own electrons and holes change the coefficient by 10 μV/K or more up to 10¹⁹ per cm³ at 600 K and up to 10¹⁹ at 900 K, and the second set's often at heavier doping and lower temperature too. Those values hang on the gap, and on giving electrons and holes the same relaxation time.", "A null Seebeck coefficient at one doping is where the Fermi level would lie over 0.5 eV beyond the gap, which wasn't calculated.", "The values without an axis are for grains of all orientations side by side. It can conduct under 5% as well along c as it does at best, so the coefficient there is of little use, and a few carriers of the other sign can set it.", "The highest power factor is sought among the dopings of 10¹⁷ to 10²¹ per cm³ that give the coefficient the carriers' own sign, and leave the Fermi level within 0.5 eV of the gap. At 900 K it is still rising at one of those limits. At 600 and 900 K its coefficient is under 100 μV/K in size, so the carriers' own conduction of heat would leave a poor thermoelectric.", "The remaining notes are on the crystal's structure and ground state.", "Another structure of this formula, one from the Materials Project in space group R3m, lies 40 meV per atom below the crystal."]}, "run_times": {"this_property": ["r²SCAN single point, 2 runs (5 atoms): 6 s (81 k-points) and 6 s (338 k-points) on 4 vCPUs (Intel Xeon).", "r²SCAN single point with band energies, 3 runs (5 atoms, 81 k-points): from 6 s (bands at 22 k-points) to 8 s (bands at 59 k-points) on 4 vCPUs (Intel Xeon), summing to 21 s.", "r²SCAN+SOC single point with band energies, 10 runs (5 atoms, 81 k-points): from 4 s (bands at 42 k-points) to 48 s (bands at 166 k-points) on 16 vCPUs, summing to 4.8 min.", "r²SCAN+SOC single point with band energies, 3 runs (5 atoms, 81 k-points): from 7 s to 25 s (both of those: bands at 8 k-points) on 4 vCPUs, summing to 42 s.", "Gaussian-process model of a hybrid's correction to the bands, 3 runs: 1 to 2 s each on 4 vCPUs (Intel Xeon), summing to 4 s.", "HSE06+SOC single point with band energies, 2 runs (5 atoms, 49 k-points, light settings): 65 s (bands at 12 k-points) and 70 s (bands at 18 k-points) on 16 vCPUs (Intel Xeon).", "BoltzTraP2, band interpolation and Boltzmann transport, 4 runs (5 atoms, 5 bands): from 40 s to 94 s (both of those: 1,433 irreducible k-points) on 4 vCPUs (AMD EPYC), summing to 4.3 min.", "BoltzTraP2, band interpolation and search for valleys (5 atoms, 5 bands, 283 irreducible k-points): 12 s on 4 vCPUs (AMD EPYC).", "Together these used 2.3 vCPU-hours."]}}